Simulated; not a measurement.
{"formula": "Tl2ZnSnTe4", "space_group": "I-42m", "property": "effective masses", "method": {"name": "r²SCAN+rVV10 without spin–orbit coupling or phonons, as the bare bands' conductivity masses, averaged over each edge's carriers at 300 K", "program": "The DFT code and BoltzTraP2 26.3.1", "known_error": "In our tests against HSE06 with spin–orbit coupling, r²SCAN's mean masses were 8% off for the electrons of 12 semiconductors and 13% off for the holes of nine, which were mostly too light."}, "notes": ["A carrier's mass is the harmonic mean over directions.", "The distance to the next band is the least at one k-point, among the states within 0.1 eV of the edge.", "Spin–orbit coupling on its heavy atoms can change the masses markedly.", "Coordinates of k are in the reciprocal axes of the conventional cell.", "The remaining notes are on the crystal's structure and ground state.", "Without spin–orbit coupling, a narrow gap in r²SCAN+rVV10 of a compound of Sb, Te, Hg or Tl can be too wide as well as too narrow."], "structure": {"cell": {"a": 8.506, "c": 6.977}, "sites": [["Tl", "4c", 0, 0.5, 0], ["Zn", "2a", 0, 0, 0], ["Sn", "2b", 0, 0, 0.5], ["Te", "8i", 0.1751, 0.1751, 0.2411]], "relaxed_in": "r²SCAN+rVV10", "starting_structure": "a calculated one, made by putting other elements into a structure from the Materials Project or the Crystallography Open Database and relaxing it with the learned potential PET-OMat"}, "values": {"electron_mass_mₑ": 0.2, "electron_masses_by_direction_mₑ": {"in the ab plane": 0.22, "along c": 0.16}, "electron_density_of_states_mass_mₑ": 0.48, "effective_density_of_conduction_states_at_300_K_per_cm3": 8.2e+18, "conduction_bottom_at": "near k = (0.5, 0.5, 0.26)", "distance_to_the_next_conduction_band_eV": 1.39, "hole_mass_mₑ": 0.44, "hole_masses_by_direction_mₑ": {"in the ab plane": 0.31, "along c": 2.4}, "hole_density_of_states_mass_mₑ": 0.61, "effective_density_of_valence_states_at_300_K_per_cm3": 1.2e+19, "valence_top_at": "zone-boundary point k = (1, 0, 0)", "distance_to_the_next_valence_band_eV": 0.53}, "ground_state": {"method": "r²SCAN+rVV10", "program": "dft", "energy_above_hull_meV_per_atom": 0, "magnetic_order": "none"}, "run_times": {"this_property": ["r²SCAN+rVV10 single point with band energies (8 atoms, 5×5×5 k-mesh, bands at 30 k-points): 16 s on 4 vCPUs (Intel Xeon).", "r²SCAN+rVV10 single point with band energies, 5 runs (8 atoms, 5×5×5 k-mesh): from 10 s (bands at 234 k-points) to 26 s (bands at 320 k-points) on 16 vCPUs, summing to 87 s.", "BoltzTraP2, band interpolation and Boltzmann transport (8 atoms, 2 bands, 603 irreducible k-points): 21 s on 4 vCPUs (AMD EPYC).", "Together these used 26 vCPU-minutes."]}}